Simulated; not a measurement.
{"material": "La₀.₅Y₀.₅Al₀.₅Ga₀.₅O₃/LaAlO₃ on La₀.₅Y₀.₅Al₀.₅Ga₀.₅O₃(001)", "family": "junctions of perovskite oxides", "design": {"substrate": "La0.5Y0.5Al0.5Ga0.5O3", "face": "001", "first": "La0.5Y0.5Al0.5Ga0.5O3", "second": "LaAlO3"}, "junction": "La₀.₅Y₀.₅Al₀.₅Ga₀.₅O₃/LaAlO₃ on La₀.₅Y₀.₅Al₀.₅Ga₀.₅O₃(001)", "structure": "perovskite", "substrate": "La₀.₅Y₀.₅Al₀.₅Ga₀.₅O₃", "face": "(001)", "method": {"program": "dft", "version": "0.2.0 for most permittivities and relaxations of superlattices", "settings": "PAW at 520 eV. Each layer is relaxed in r²SCAN as a strained bulk crystal. Its band edges are those of a dielectric-dependent hybrid, which is PBE0 with its share of exact exchange set once to the inverse of the layer's electronic permittivity in r²SCAN. r²SCAN adds the shifts from a finer k-mesh and from spin–orbit coupling. The potentials at the atoms of an r²SCAN superlattice line up the two layers, whose middles are held while the interfaces relax, and the barriers are the mean of its two interfaces'."}, "check_against_measurements": {"summary": "The barrier for holes was compared with five measured junctions (Schafranek et al., 2011; Treske et al., 2015; Baniecki et al., 2017; Kim et al., 2019; Hoffmann et al., 2026), which are too few for a verdict. Two of the five are photoemission values that their authors think 0.3 and 0.4 eV too small, and two more junctions were left out since laboratories disagree. Its mean error was 0.58 eV in a value, more than the measured values' mean size of 0.34 eV, and 0.43 eV in a change between two junctions, which beats predicting no change (0.73 eV) only through one of the five. Two barriers calculated as 1.1 eV were measured as 0.16 and 0.30 eV, and one calculated as −0.54 eV as 0.15 eV. HSE06, which hadn't been chosen beforehand, did better on the same five, with 0.37 eV in a value and 0.16 eV in a change. The barrier for electrons did worse than predicting no change, with a mean error of 1.2 eV on six junctions, whose values were derived from valence offsets and gaps, or from tunnelling fits that their authors call underestimates (Kim et al., 2017 and 2019; Cho et al., 2021). Alloys and the gaps are unchecked.", "properties": {"barrier for holes": {"bar": "missed, with too few cases, an error in a change of 0.43 eV, against a bar of 0.35 and 0.73 for predicting no change, and an error in a value of 0.58 eV, against a bar of 0.17", "least_change_taken_as_resolved": "0.75 eV"}}, "failed": {"barrier for electrons": "an error in a change of 0.83 eV, against a bar of 0.13 and 0.27 for predicting no change"}}, "warnings": "An alloy is one small ordered cell, the interfaces are undoped, and the atoms don't vibrate. Whether a layer could be grown, or would relax its strain, separate or take another structure, is untested. Each bulk layer keeps a centre of inversion, so a ferroelectric is calculated unpolarised. The superlattice's free planes can polarise. In five junctions with a titanate, barring their moves in the plane changed the r²SCAN line-up by up to 0.05 eV. Relaxed in the DFT code's r²SCAN, eleven alloys' lattice constants lay from 0.1% below to 0.8% above the interpolated ones, so an alloy's strains can be out by that much. Two B cations in equal amounts are in rock-salt order, whose gap may be far from a random alloy's. The layers share an AO plane at one interface and a BO₂ plane at the other, and the barriers are the mean of the two. Those planes leave no charge even where the cations' valences differ, so any electron gas is left out.", "definitions": "The barrier for electrons is the second layer's conduction edge less the first's, and that for holes is the first's valence edge less the second's. Of the four methods, the last is the result, and the only one that the check against measurements speaks of. The substrate only sets the lattice in the plane. Strain is positive under tension, against a lattice that in an alloy is interpolated linearly between calculated ones.", "barriers_from_the_first_layer_into_the_second_eV": {"r²SCAN": {"electrons": -1.1, "holes": -0.082}, "HSE06": {"electrons": -1.281, "holes": -0.097}, "dielectric-dependent hybrid": {"electrons": -1.31, "holes": -0.151}, "that hybrid with spin–orbit coupling": {"electrons": -1.309, "holes": -0.149}}, "calculated_alignment": "straddling (type I)", "layers": [{"material": "La₀.₅Y₀.₅Al₀.₅Ga₀.₅O₃", "is_an_ordered_model_of_an_alloy": true, "strains_along_the_cell_vectors_in_the_plane_percent": [0.0, 0.0], "principal_strains_in_the_plane_percent": [0.0, 0.0], "strain_along_the_growth_percent": 0.24, "mean_bonds_A": {"Al–O": 1.911, "Ga–O": 1.981}, "mean_B_O_B_angles_degrees": {"in the plane": 155.9, "across the plane": 154.7}, "electronic_permittivity_r2scan": 4.23, "share_of_exact_exchange": 0.236, "orbitals_of_the_edges_r2scan": {"valence": {"O 2p": 0.948, "La 5p": 0.024, "La 4f": 0.005, "Y 4d": 0.011}, "conduction": {"O 2s": 0.036, "O 2p": 0.087, "La 5d": 0.377, "La 4f": 0.165, "Y 4d": 0.329}}, "gap_eV": {"r²SCAN": 5.398, "HSE06": 6.49, "dielectric-dependent hybrid": 7.116, "that hybrid with spin–orbit coupling": 7.115}, "structure_before_relaxing_A": {"symbols": ["O", "O", "O", "O", "O", "O", "O", "O", "O", "O", "O", "O", "Al", "Ga", "Ga", "Al", "La", "Y", "La", "Y"], "cell": [[5.372, 0.0, 0.0], [0.0, 5.372, 0.0], [0.0, 0.0, 7.596]], "positions": [[1.2087, 1.4773, -0.189929], [3.8947, 1.2087, 0.189929], [1.4773, 4.1633, -0.189929], [4.1633, 3.8947, 0.189929], [0.268559, 0.0, 1.899], [2.417441, 2.686, 1.899], [1.2087, 1.4773, 3.987929], [3.8947, 1.2087, 3.608071], [1.4773, 4.1633, 3.987929], [4.1633, 3.8947, 3.608071], [-0.268559, 0.0, 5.697], [2.954559, 2.686, 5.697], [0.0, 0.0, 0.0], [2.686, 2.686, 0.0], [0.0, 0.0, 3.798], [2.686, 2.686, 3.798], [2.686, 0.0, 1.899], [0.0, 2.686, 1.899], [2.686, 0.0, 5.697], [0.0, 2.686, 5.697]]}, "structure_after_relaxing_A": {"symbols": ["O", "O", "O", "O", "O", "O", "O", "O", "O", "O", "O", "O", "Al", "Ga", "Ga", "Al", "La", "Y", "La", "Y"], "cell": [[5.372, 0.0, 0.0], [0.0, 5.372, 0.0], [0.014927, -0.016385, 7.61446]], "positions": [[1.11486, 1.525148, 7.269696], [3.892932, 1.155197, 0.263521], [1.493995, 4.200418, 7.350939], [4.272066, 3.830468, 0.344764], [0.349167, 0.167128, 1.865695], [2.219532, 2.67919, 1.940593], [1.170554, 1.566264, 4.157709], [3.852408, 1.203826, 3.530307], [1.534519, 4.15179, 4.084152], [4.216372, 3.789351, 3.456751], [5.03776, -0.183512, 5.748765], [3.167395, 2.676425, 5.673866], [0.0, 0.0, 0.0], [2.686, 2.686, 0.0], [0.007463, -0.008192, 3.80723], [2.693463, 2.677808, 3.80723], [2.723175, -0.160478, 1.903803], [-0.04668, 2.461785, 1.899122], [2.663752, 0.144094, 5.710657], [0.061607, 2.893831, 5.715338]]}}, {"material": "LaAlO₃", "is_an_ordered_model_of_an_alloy": false, "strains_along_the_cell_vectors_in_the_plane_percent": [0.17, 0.17], "principal_strains_in_the_plane_percent": [0.17, 0.17], "strain_along_the_growth_percent": -0.24, "mean_bonds_A": {"Al–O": 1.903}, "mean_B_O_B_angles_degrees": {"in the plane": 171.6, "across the plane": 168.3}, "electronic_permittivity_r2scan": 4.4, "share_of_exact_exchange": 0.227, "orbitals_of_the_edges_r2scan": {"valence": {"O 2p": 0.941, "La 5d": 0.05}, "conduction": {"O 2s": 0.063, "O 2p": 0.018, "La 5d": 0.891, "La 4f": 0.028}}, "gap_eV": {"r²SCAN": 4.215, "HSE06": 5.113, "dielectric-dependent hybrid": 5.656, "that hybrid with spin–orbit coupling": 5.657}, "structure_before_relaxing_A": {"symbols": ["O", "O", "O", "O", "O", "O", "O", "O", "O", "O", "O", "O", "Al", "Al", "Al", "Al", "La", "La", "La", "La"], "cell": [[5.372, 0.0, 0.0], [0.0, 5.372, 0.0], [0.0, 0.0, 7.576374]], "positions": [[1.2087, 1.4773, -0.18942], [3.8947, 1.2087, 0.18942], [1.4773, 4.1633, -0.18942], [4.1633, 3.8947, 0.18942], [0.268585, 0.0, 1.894093], [2.417415, 2.686, 1.894093], [1.2087, 1.4773, 3.977607], [3.8947, 1.2087, 3.598767], [1.4773, 4.1633, 3.977607], [4.1633, 3.8947, 3.598767], [-0.268585, 0.0, 5.68228], [2.954585, 2.686, 5.68228], [0.0, 0.0, 0.0], [2.686, 2.686, 0.0], [0.0, 0.0, 3.788187], [2.686, 2.686, 3.788187], [2.686, 0.0, 1.894093], [0.0, 2.686, 1.894093], [2.686, 0.0, 5.68228], [0.0, 2.686, 5.68228]]}, "structure_after_relaxing_A": {"symbols": ["O", "O", "O", "O", "O", "O", "O", "O", "O", "O", "O", "O", "Al", "Al", "Al", "Al", "La", "La", "La", "La"], "cell": [[5.372, 0.0, 0.0], [0.0, 5.372, 0.0], [0.0, 0.0, 7.566106]], "positions": [[1.342752, 1.343253, 7.426771], [4.028752, 1.342747, 0.139335], [1.343248, 4.029253, 7.426771], [4.029248, 4.028747, 0.139335], [0.193901, 2.6e-05, 1.891527], [2.492099, 2.686026, 1.891527], [1.342752, 1.343253, 3.922388], [4.028752, 1.342747, 3.643718], [1.343248, 4.029253, 3.922388], [4.029248, 4.028747, 3.643718], [5.178099, -2.6e-05, 5.67458], [2.879901, 2.685974, 5.67458], [0.0, -0.0, 0.0], [2.686, 2.686, 0.0], [0.0, -0.0, 3.783053], [2.686, 2.686, 3.783053], [2.690153, -0.000118, 1.891527], [-0.004153, 2.685882, 1.891527], [2.681847, 0.000118, 5.67458], [0.004153, 2.686118, 5.67458]]}}], "superlattice": {"thicknesses_A": {"La₀.₅Y₀.₅Al₀.₅Ga₀.₅O₃": 20.9, "LaAlO₃": 24.6}, "atoms_held": [1, 3, 6, 8, 11, 14, 17, 20, 23, 26, 29, 31, 34, 36, 39, 42, 45, 48, 51, 53, 56, 59, 63, 66, 70, 73, 76, 79, 82, 85, 89, 92, 95, 98, 102, 105, 108, 111, 115, 118], "structure_before_relaxing_A": {"symbols": ["O", "O", "O", "O", "O", "O", "O", "O", "O", "O", "O", "O", "O", "O", "O", "O", "O", "O", "O", "O", "O", "O", "O", "O", "O", "O", "O", "O", "O", "O", "O", "O", "O", "Al", "Al", "Al", "Ga", "Ga", "Ga", "Ga", "Ga", "Al", "Al", "Al", "La", "La", "La", "Y", "Y", "Y", "La", "La", "Y", "Y", "Y", "O", "O", "O", "O", "O", "O", "O", "O", "O", "O", "O", "O", "O", "O", "O", "O", "O", "O", "O", "O", "O", "O", "O", "O", "O", "O", "O", "O", "O", "O", "O", "O", "O", "O", "O", "O", "O", "O", "O", "Al", "Al", "Al", "Al", "Al", "Al", "Al", "Al", "Al", "Al", "Al", "Al", "Al", "La", "La", "La", "La", "La", "La", "La", "La", "La", "La", "La", "La", "La"], "cell": [[5.372, 0.0, 0.0], [0.0, 5.372, 0.0], [0.041049, -0.045059, 45.52961]], "positions": [[1.140982, 1.496474, 45.184846], [1.11486, 1.525148, 7.269696], [1.129787, 1.508763, 14.884156], [3.907859, 1.138812, 7.877981], [3.922786, 1.122427, 15.492441], [1.520117, 4.171744, 45.266089], [1.493995, 4.200418, 7.350939], [1.508922, 4.184033, 14.965399], [4.286993, 3.814083, 7.959224], [4.30192, 3.797698, 15.573684], [0.349167, 0.167128, 1.865695], [0.364094, 0.150743, 9.480155], [0.379021, 0.134358, 17.094615], [2.219532, 2.67919, 1.940593], [2.234459, 2.662805, 9.555053], [2.249386, 2.64642, 17.169513], [1.170554, 1.566264, 4.157709], [1.185481, 1.549879, 11.772169], [1.200408, 1.533494, 19.386629], [3.852408, 1.203826, 3.530307], [3.867335, 1.187441, 11.144767], [3.882262, 1.171056, 18.759227], [1.534519, 4.15179, 4.084152], [1.549446, 4.135405, 11.698612], [1.564373, 4.11902, 19.313072], [4.216372, 3.789351, 3.456751], [4.231299, 3.772966, 11.071211], [4.246226, 3.756581, 18.685671], [5.03776, 5.188488, 5.748765], [5.052687, 5.172103, 13.363225], [3.167395, 2.676425, 5.673866], [3.182322, 2.66004, 13.288326], [3.197249, 2.643655, 20.902786], [0.0, -0.0, 0.0], [0.014927, 5.355615, 7.61446], [0.029854, 5.33923, 15.22892], [2.700927, 2.669615, 7.61446], [2.715854, 2.65323, 15.22892], [0.007463, 5.363808, 3.80723], [0.02239, 5.347423, 11.42169], [0.037317, 5.331038, 19.03615], [2.693463, 2.677808, 3.80723], [2.70839, 2.661423, 11.42169], [2.723317, 2.645038, 19.03615], [2.723175, 5.211522, 1.903803], [2.738102, 5.195137, 9.518263], [2.753029, 5.178752, 17.132723], [5.32532, 2.461785, 1.899122], [5.340247, 2.4454, 9.513582], [5.355174, 2.429015, 17.128042], [2.663752, 0.144094, 5.710657], [2.678679, 0.127709, 13.325117], [0.061607, 2.893831, 5.715338], [0.076534, 2.877446, 13.329798], [0.091461, 2.861061, 20.944258], [1.383801, 1.298194, 22.691956], [1.383801, 1.298194, 30.258062], [1.383801, 1.298194, 37.824168], [4.069801, 1.297688, 22.970626], [4.069801, 1.297688, 30.536732], [4.069801, 1.297688, 38.102838], [4.028752, 1.342747, 0.139335], [1.384297, 3.984194, 22.691956], [1.384297, 3.984194, 30.258062], [1.384297, 3.984194, 37.824168], [4.070297, 3.983688, 22.970626], [4.070297, 3.983688, 30.536732], [4.070297, 3.983688, 38.102838], [4.029248, 4.028747, 0.139335], [0.23495, 5.326967, 24.722818], [0.23495, 5.326967, 32.288924], [0.23495, 5.326967, 39.85503], [2.533148, 2.640967, 24.722818], [2.533148, 2.640967, 32.288924], [2.533148, 2.640967, 39.85503], [1.383801, 1.298194, 26.753679], [1.383801, 1.298194, 34.319785], [1.383801, 1.298194, 41.885891], [4.069801, 1.297688, 26.475009], [4.069801, 1.297688, 34.041115], [4.069801, 1.297688, 41.607221], [1.384297, 3.984194, 26.753679], [1.384297, 3.984194, 34.319785], [1.384297, 3.984194, 41.885891], [4.070297, 3.983688, 26.475009], [4.070297, 3.983688, 34.041115], [4.070297, 3.983688, 41.607221], [5.219148, 5.326915, 20.939765], [5.219148, 5.326915, 28.505871], [5.219148, 5.326915, 36.071977], [5.219148, 5.326915, 43.638083], [2.92095, 2.640915, 28.505871], [2.92095, 2.640915, 36.071977], [2.92095, 2.640915, 43.638083], [0.041049, 5.326941, 22.831291], [0.041049, 5.326941, 30.397397], [0.041049, 5.326941, 37.963503], [2.727049, 2.640941, 22.831291], [2.727049, 2.640941, 30.397397], [2.727049, 2.640941, 37.963503], [2.686, 2.686, -0.0], [0.041049, 5.326941, 26.614344], [0.041049, 5.326941, 34.18045], [0.041049, 5.326941, 41.746556], [2.727049, 2.640941, 26.614344], [2.727049, 2.640941, 34.18045], [2.727049, 2.640941, 41.746556], [2.731202, 5.326823, 24.722818], [2.731202, 5.326823, 32.288924], [2.731202, 5.326823, 39.85503], [0.036896, 2.640823, 24.722818], [0.036896, 2.640823, 32.288924], [0.036896, 2.640823, 39.85503], [2.722896, 5.327059, 20.939765], [2.722896, 5.327059, 28.505871], [2.722896, 5.327059, 36.071977], [2.722896, 5.327059, 43.638083], [0.045202, 2.641059, 28.505871], [0.045202, 2.641059, 36.071977], [0.045202, 2.641059, 43.638083]]}, "structure_after_relaxing_A": {"symbols": ["O", "O", "O", "O", "O", "O", "O", "O", "O", "O", "O", "O", "O", "O", "O", "O", "O", "O", "O", "O", "O", "O", "O", "O", "O", "O", "O", "O", "O", "O", "O", "O", "O", "Al", "Al", "Al", "Ga", "Ga", "Ga", "Ga", "Ga", "Al", "Al", "Al", "La", "La", "La", "Y", "Y", "Y", "La", "La", "Y", "Y", "Y", "O", "O", "O", "O", "O", "O", "O", "O", "O", "O", "O", "O", "O", "O", "O", "O", "O", "O", "O", "O", "O", "O", "O", "O", "O", "O", "O", "O", "O", "O", "O", "O", "O", "O", "O", "O", "O", "O", "O", "Al", "Al", "Al", "Al", "Al", "Al", "Al", "Al", "Al", "Al", "Al", "Al", "Al", "La", "La", "La", "La", "La", "La", "La", "La", "La", "La", "La", "La", "La"], "cell": [[5.372, 0.0, 0.0], [0.0, 5.372, 0.0], [0.041049, -0.045059, 45.52961]], "positions": [[1.327554, 1.347814, 45.331774], [1.11486, 1.525148, 7.269696], [1.127401, 1.510596, 14.885668], [3.907859, 1.138812, 7.877981], [3.919778, 1.118594, 15.495134], [1.48042, 4.047009, 45.364067], [1.493995, 4.200418, 7.350939], [1.511181, 4.186282, 14.970334], [4.286993, 3.814083, 7.959224], [4.30458, 3.7952, 15.579236], [0.31113, 0.14395, 1.88611], [0.364094, 0.150743, 9.480155], [0.373874, 0.136615, 17.098158], [2.275174, 2.663966, 1.918334], [2.234459, 2.662805, 9.555053], [2.255666, 2.642902, 17.173496], [1.154457, 1.586871, 4.132199], [1.185481, 1.549879, 11.772169], [1.186518, 1.546686, 19.384876], [3.838701, 1.191606, 3.540707], [3.867335, 1.187441, 11.144767], [3.865869, 1.15817, 18.789835], [1.551449, 4.166439, 4.055006], [1.549446, 4.135405, 11.698612], [1.576754, 4.131302, 19.300793], [4.229881, 3.776239, 3.4579], [4.231299, 3.772966, 11.071211], [4.261053, 3.737164, 18.712675], [5.042724, 5.186844, 5.746208], [5.052687, 5.172103, 13.363225], [3.16182, 2.678351, 5.671203], [3.182322, 2.66004, 13.288326], [3.138482, 2.662799, 20.924013], [0.026338, -0.034798, 0.027239], [0.014927, 5.355615, 7.61446], [0.028824, 5.339624, 15.230245], [2.700927, 2.669615, 7.61446], [2.716569, 2.651574, 15.232004], [0.000484, 5.361454, 3.806974], [0.02239, 5.347423, 11.42169], [0.042789, 5.332325, 19.035362], [2.702163, 2.684481, 3.791025], [2.70839, 2.661423, 11.42169], [2.713436, 2.637684, 19.052383], [2.717789, 5.246945, 1.873193], [2.738102, 5.195137, 9.518263], [2.754617, 5.172668, 17.142827], [5.349804, 2.478453, 1.909811], [5.340247, 2.4454, 9.513582], [5.358412, 2.42785, 17.133944], [2.660213, 0.148243, 5.701676], [2.678679, 0.127709, 13.325117], [0.058139, 2.893814, 5.712425], [0.076534, 2.877446, 13.329798], [0.063127, 2.841735, 20.932021], [1.252835, 1.441327, 22.540688], [1.383801, 1.298194, 30.258062], [1.373763, 1.306777, 37.819598], [3.973824, 1.230753, 23.006533], [4.069801, 1.297688, 30.536732], [4.060059, 1.285969, 38.108186], [3.984681, 1.270087, 0.223035], [1.43097, 4.056256, 22.620608], [1.384297, 3.984194, 30.258062], [1.394801, 3.993055, 37.829206], [4.129814, 3.929724, 23.038839], [4.070297, 3.983688, 30.536732], [4.080211, 3.971689, 38.115303], [4.160043, 3.885024, 0.300122], [0.283478, 5.371949, 24.699339], [0.23495, 5.326967, 32.288924], [0.246395, 5.335052, 39.866013], [2.486553, 2.629917, 24.702288], [2.533148, 2.640967, 32.288924], [2.520358, 2.625272, 39.86703], [1.406225, 1.279929, 26.776632], [1.383801, 1.298194, 34.319785], [1.402587, 1.271626, 41.929307], [4.08851, 1.317706, 26.461714], [4.069801, 1.297688, 34.041115], [4.091727, 1.314514, 41.617423], [1.366861, 3.969764, 26.751047], [1.384297, 3.984194, 34.319785], [1.362037, 3.958586, 41.907327], [4.055419, 4.004937, 26.442932], [4.070297, 3.983688, 34.041115], [4.04386, 4.004532, 41.589184], [5.104499, 5.180021, 20.956372], [5.211392, 5.322373, 28.500912], [5.219148, 5.326915, 36.071977], [5.17091, 5.282263, 43.66993], [2.930153, 2.651695, 28.500019], [2.92095, 2.640915, 36.071977], [2.968662, 2.652047, 43.666576], [0.016543, 5.356205, 22.814073], [0.041049, 5.326941, 30.397397], [0.042985, 5.326829, 37.968208], [2.739298, 2.670175, 22.797921], [2.727049, 2.640941, 30.397397], [2.724904, 2.638003, 37.968432], [2.674142, 2.651608, 0.042978], [0.049415, 5.332819, 26.606408], [0.041049, 5.326941, 34.18045], [0.033995, 5.317558, 41.762443], [2.721112, 2.638783, 26.603832], [2.727049, 2.640941, 34.18045], [2.733532, 2.637745, 41.765468], [2.740211, 5.316738, 24.737884], [2.731202, 5.326823, 32.288924], [2.732007, 5.325068, 39.858217], [0.032696, 2.635087, 24.69646], [0.036896, 2.640823, 32.288924], [0.035921, 2.637476, 39.866312], [2.697318, 5.445252, 20.968601], [2.723675, 5.323606, 28.508258], [2.722896, 5.327059, 36.071977], [2.715517, 5.326002, 43.630727], [0.045917, 2.639995, 28.500278], [0.045202, 2.641059, 36.071977], [0.051132, 2.635683, 43.67234]]}}, "run_times": ["r²SCAN relaxation of a strained layer in the DFT code, 4 runs (20 atoms): 48 to 86 s each on 16 vCPUs (Intel Xeon).", "r²SCAN bands and permittivity of a strained layer in the DFT code, 2 runs (20 atoms): 64 to 127 s each on 16 vCPUs (Intel Xeon).", "r²SCAN, HSE06, dielectric-dependent hybrid and spin–orbit levels of a strained layer in the DFT code, 2 runs (20 atoms): 135 to 172 s each on 16 vCPUs (Intel Xeon).", "r²SCAN relaxation of the superlattice (120 atoms): 241 s on 16 vCPUs (Intel Xeon)."]}